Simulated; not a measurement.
{"formula": "NaPbErCl6", "space_group": "P-31c", "property": "relaxed structure and formation energy", "method": {"name": "r²SCAN+rVV10", "program": "Our DFT code, and our DFT code for spin–orbit coupling"}, "notes": ["A learned potential took the relaxation's first steps, and DFT finished it. No distortion of lower symmetry was looked for, except any that an order of spins or orbitals brings, so the crystal may be unstable against one.", "The values with spin–orbit coupling rest on a further run, with no atom moved. All the others leave it out. In our tests on four compounds of Pb, formation energies lay 0.12 eV per atom below measured enthalpies on average without the coupling, and 0.03 below with it.", "The hull is built from a list of measured and predicted phases of these elements, in the same method. Most of those were relaxed by a learned potential and then loosely by DFT, which in a few left the potential's cell as it was.", "Our list of phases has no other structure of this formula, so none was compared.", "Er is calculated as trivalent, with its 4f electrons held in the core, so their moment and levels are left out. Its PAW file is pslibrary's, regenerated with an added f projector that was set by agreement with VASP.", "The gap in r²SCAN+rVV10 is usually too narrow, but the 4f levels that are left out, above all Pr's and Tb's, can really lie inside a wide gap, and make the real one narrower still.", "With spin–orbit coupling a gap in r²SCAN+rVV10 is usually too narrow, so it needn't be nearer the real one than the gap without."], "structure": {"cell": {"a": 6.87, "c": 12.235}, "sites": [["Na", "2c", "1/3", "2/3", 0.25], ["Pb", "2b", 0, 0, 0], ["Er", "2d", "2/3", "1/3", 0.25], ["Cl", "12i", 0.0151, 0.3604, 0.6288]], "relaxed_in": "r²SCAN+rVV10", "before_relaxation": {"source": "a calculated one from the Alexandria database", "space_group": "P-31c", "cell": {"a": 7.002, "c": 12.467}, "sites": [["Na", "2c", "1/3", "2/3", 0.25], ["Pb", "2b", 0, 0, 0], ["Er", "2d", "2/3", "1/3", 0.25], ["Cl", "12i", 0.0208, 0.3593, 0.6305]]}}, "values": {"formation_energy_eV_per_atom": -2.144, "energy_above_hull_meV_per_atom": 21, "band_gap_eV": 4.38, "gap_is_direct": false, "least_direct_gap_eV": 4.58, "density_g_per_cm3": 4.05, "volume_Å3_per_atom": 27.78, "magnetic_order_without_4f_moments": "none", "formation_energy_with_spin_orbit_eV_per_atom": -2.107, "band_gap_with_spin_orbit_eV": 3.56, "least_direct_gap_with_spin_orbit_eV": 3.65, "dimensions_of_bonding": 3, "is_polar": false, "nearest_neighbours_Å": {"Er–Cl": 2.61, "Na–Cl": 2.74, "Pb–Cl": 2.89}, "neighbours": {"Na": "6 Cl at 2.74 Å [NaCl₆ octahedron, angles 82 to 94°]", "Pb": "6 Cl at 2.89 Å [PbCl₆ octahedron, angles 87 to 93°]", "Er": "6 Cl at 2.61 Å [ErCl₆ octahedron]", "Cl": "1 Er at 2.61 Å, 1 Na at 2.74 Å and 1 Pb at 2.89 Å"}, "shortest_distances_of_other_pairs_Å": {"Na–Er": 3.97}, "lowest_mixture_of_other_formulas": [{"formula": "Na2ErCl5", "space_group": "Pnma", "share_of_atoms": 0.444, "formation_energy_eV_per_atom": -2.425, "structure_is_by_analogy": true}, {"formula": "PbCl2", "space_group": "Pnma", "share_of_atoms": 0.333, "formation_energy_eV_per_atom": -1.464, "structure_is_from": "the Materials Project"}, {"formula": "ErCl3", "space_group": "Cmcm", "share_of_atoms": 0.222, "formation_energy_eV_per_atom": -2.692, "structure_is_by_analogy": true}], "energy_above_that_mixture_meV_per_atom": 21}, "notes_on_the_results": {"notes": ["Through its 6 Cl, Na shares edges with 3 Er, and corners with 6 Pb. Through its 6 Cl, Pb shares corners with 6 Na and 6 Er. Through its 6 Cl, Er shares edges with 3 Na, and corners with 6 Pb.", "The formation energy is relative to bcc Na, fcc Pb, hcp Er (with weak ferromagnetic 5d moments in r²SCAN+rVV10; another order or stacking of that metal may lie slightly lower) and Cl₂ molecules.", "The ErCl₃ in the mixture lies 12 meV per atom below a measured form, which is in space group C2/m (COD 6000034).", "Formation energies here have false steps from one lanthanide to the next. The energy above the hull mostly cancels these steps. These calculations overstate the lanthanides' contraction. In our r²SCAN tests against measured cells, insulators' volumes were typically 2% too large with Pr or Nd and 1 to 2% too small with Dy to Tm, against 0.5% too large with Y, La or Lu.", "No moments survive from a start with parallel spins.", "The band gap is indirect, from Γ to M. The least direct gap lies at Γ.", "The earlier builds can't add it with PAW files that hold 4f electrons in the core. The two runs' gaps are 3.55 eV with the coupling and 4.37 eV without it, and the gap that is given adds that change to the ground state's own."], "on_the_method": {"known_error": "On compounds with a large volume per atom in our tests, it missed measured formation enthalpies by 0.06 eV per atom and volumes by 1.7% on average. Its competing phases and elements may have used any of our builds. Put on one zero, their energies agreed within 0.13 meV per atom in nine of ten, but about one magnetic run in fifty ended in another state."}}, "run_times": {"relaxation_and_ground_state": ["The learned potential PET-OMat, first guess at the structure, which DFT may not use (18 atoms): 11 s on 4 vCPUs (Intel Xeon).", "Our DFT code, r²SCAN+rVV10 single point, 2 runs (18 atoms): 7 s (75 k-points) and 11 s (32 k-points, spin-polarised) on 4 vCPUs (AMD EPYC).", "Our DFT code, r²SCAN+rVV10 relaxation (18 atoms, 32 k-points, 6 steps): 12 s on 16 vCPUs (Intel Xeon).", "Our DFT code, r²SCAN+rVV10 single point with band energies (18 atoms, 32 k-points, bands at 25 k-points): 6 s on 16 vCPUs (AMD EPYC).", "Our DFT code, r²SCAN+rVV10 single point with band energies (18 atoms, 32 k-points, bands at 9 k-points): 8 s on 4 vCPUs (AMD EPYC).", "Our DFT code, r²SCAN+rVV10 single point with band energies (18 atoms, 18 k-points, bands at 9 k-points): 49 s on 4 vCPUs (Intel Xeon).", "Our DFT code, r²SCAN+rVV10+SOC single point with band energies (18 atoms, 18 k-points, bands at 9 k-points, with a search for the band edges over many further k-points): 4.5 min on 4 vCPUs (Intel Xeon).", "Together these used 29 vCPU-minutes."]}}